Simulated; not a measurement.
{"material": "Ag on BAs(110)", "family": "semiconductors under one contact", "design": {"semiconductor": "BAs", "face": "(110)", "contact": "Ag"}, "name": "Ag on BAs(110)", "semiconductor": "BAs", "semiconductor_face": "(110)", "contact": "Ag", "contact_structure": "fcc", "contact_space_group": "Fm-3m", "spin": "none, so any magnetic order is left out", "terminating_element": null, "segregated_element": null, "method": "Periodic cells of alternating semiconductor and contact, each with two interfaces and its own orientation of the contact, which takes the strain. The learned potential PET-MAD chose each cell's endings and arrangement. Our DFT code then relaxed all but the semiconductor's middle in r²SCAN (PAW, 480 eV). A barrier joins r²SCAN's Fermi level to the bulk's HSE06 band edges through the electrostatic potential in that middle, with spin–orbit coupling in the valence edge. It and the interface energy are means of the cell's two interfaces. The interface energy is against the bulk semiconductor and the strained contact, whose strain energy is the learned potential's, at the chemical potentials given, which are in the middle of any range that is left free, and against the pure element for any added atoms. That with no reservoir has each cell at the potentials that favour it least, of those that the two crystals allow. A relaxation has settled once its forces are under 0.12 eV/Å and the next step promises under 0.03 eV, or once they are under 0.35 eV/Å and two steps have gained under 0.03 eV.", "check_against_measurements": {"summary": "The calculated electron barriers were compared with 84 published values, for cleanly laid metals and a few silicides on 16 semiconductors, and their difference between two semiconductors under one contact was 0.42 eV off (root mean square), or 0.38 eV without two partly finished cases. Diamond, SiC, GaN and ZnO were then set aside, as their barriers had been 0.6 to 1.2 eV off in separate checks of changing the contact, and on the other eleven it was 0.30 eV off, against 0.58 eV for predicting none, with barriers that were 0.16 eV too low on average, and nearly 0.4 eV on ZnS, ZnTe and CdTe. The difference between two contacts on one III–V crystal was worse than predicting none, and so was that between two nitrides or other such compounds on Si or Ge. On Ge, counting a later comparison, six of the seven contacts that were calculated under 0.35 eV measure 0.49 to 0.60. The ordered alloys, InAs, GaSb, AlSb, AlP, BP, BAs, BeTe, CdSe, the polar faces of CdS, compound contacts on any of these but Si and Ge, hole barriers, interface energies and the effect of changing the face are unchecked.", "properties": {"electron barrier": {"bar": "missed, with an error in a change of 0.42 eV, against a bar of 0.40 and 1.50 for predicting no change, once two partly finished cases are counted", "least_change_taken_as_resolved": "0.45 eV"}}, "failed": {"a barrier's change between two contacts on one III–V crystal": "an error in a change of 0.22 eV, against a bar of 0.40 and 0.17 for predicting no change", "a barrier's change between two nitrides or other such compounds on Si or Ge": "an error in a change of 0.36 eV, against a bar of 0.40 and 0.26 for predicting no change"}}, "notes": ["arsenic's chemical potential is against its layers as r²SCAN relaxed them, which lie much further apart than in grey arsenic", "every interface is clean and at 0 K; the search lets the outer 3 to 4 Å of each crystal mix, which for a reactive metal can take up most or all of the contact, as that may be only 11 Å thick", "the search is short and can miss the lowest arrangement, and the barriers have no image lowering or band bending", "the k-mesh is shifted to leave out the zone's centre, so states at a band's very edge aren't sampled; a negative barrier means that the Fermi level lies in the band, and its size is rough", "VASP supplied the band edges' small steps from the k-mesh to the true extrema, and the spin–orbit shift"], "caution": "Some of these results are doubtful; see the notes after them.", "electron_barrier_eV": 1.42, "hole_barrier_eV": 0.34, "hse06_band_gap_eV": 1.76, "interface_energy_J_per_m2": 1.44, "interface_energy_with_no_reservoir_J_per_m2": 1.52, "values_are": "means over the cells", "cells_without_a_result": 0, "barrier_standard_error_eV": 0.1, "barrier_standard_error_is": "from the 0.14 eV by which such a contact's cells usually scatter", "chemical_potentials_against_the_elements_eV": {"B": -0.1, "As": -0.1, "Ag": 0.0}, "cells": [{"contact_face": "(110)", "contact_strains_percent": [1.0, 1.0], "area_angstrom2": 48.6, "formula": "Ag33As41B34", "electron_barrier_eV": 1.51, "hole_barrier_eV": 0.25, "interface_energy_J_per_m2": 1.39, "rough_electron_barriers_at_the_semiconductors_upper_and_lower_faces_from_the_field_in_its_middle_eV": [1.58, 1.43], "k_mesh": [4, 4, 1], "largest_force_eV_per_angstrom": 0.074, "relaxation_settled": true, "thickest_mixed_layer_angstrom": 1.0, "contact_atoms": 33, "contact_atoms_over_3.6_angstrom_from_the_semiconductors": 18, "structure_from_the_learned_potential": {"lattice_angstrom": [[3.384, 4.786, 0.0], [-6.769, 4.786, 0.0], [-1.146, 1.55, 34.783]], "species": ["Ag", "Ag", "Ag", "Ag", "Ag", "Ag", "Ag", "Ag", "Ag", "Ag", "Ag", "As", "As", "As", "As", "B", "As", "B", "B", "As", "B", "As", "As", "As", "B", "B", "B", "As", "B", "As", "B", "As", "B", "As", "B", "As", "B", "As", "B", "As", "B", "As", "B", "As", "B", "As", "B", "As", "B", "As", "B", "As", "B", "As", "B", "As", "B", "As", "B", "As", "B", "As", "B", "As", "B", "As", "B", "As", "B", "As", "B", "As", "B", "As", "As", "B", "As", "B", "As", "B", "B", "As", "As", "As", "As", "Ag", "Ag", "As", "Ag", "Ag", "Ag", "Ag", "Ag", "Ag", "Ag", "Ag", "Ag", "Ag", "Ag", "Ag", "Ag", "Ag", "Ag", "Ag", "Ag", "Ag", "Ag", "Ag"], "cartesian_positions_angstrom": [[-1.595, 3.04, -14.75], [0.111, 5.448, -14.746], [-5.01, 5.469, -14.72], [-3.312, 7.864, -14.699], [-4.157, 3.095, -13.395], [-2.474, 5.508, -13.316], [0.925, 3.058, -13.305], [-0.717, 0.611, -13.191], [0.079, 5.479, -11.947], [-1.638, 3.015, -11.945], [-4.95, 5.684, -11.817], [-1.665, 7.108, -10.555], [-3.434, 4.091, -10.411], [-3.647, 8.613, -10.369], [0.069, 3.603, -10.117], [1.678, 2.418, -10.081], [-1.675, 1.273, -8.519], [3.351, 4.8, -8.483], [-3.387, 4.82, -8.455], [-5.087, 5.99, -8.448], [0.034, 4.796, -8.418], [-1.669, 5.945, -8.383], [-3.396, 8.382, -6.797], [-3.371, 3.584, -6.79], [-1.681, 2.385, -6.769], [-1.693, 7.204, -6.762], [1.688, 2.395, -6.747], [0.008, 3.589, -6.741], [-3.383, 4.784, -5.086], [-1.692, 5.986, -5.074], [-0.001, -0.002, -5.087], [-5.075, 5.981, -5.074], [0.003, 4.792, -5.065], [-1.69, 1.202, -5.078], [-1.692, 7.18, -3.384], [-3.384, 3.59, -3.384], [-5.077, 7.18, -3.384], [-3.384, 8.376, -3.384], [-1.692, 2.393, -3.384], [0.0, 3.59, -3.384], [-3.384, 4.786, -1.692], [-1.692, 5.983, -1.692], [-6.769, 4.786, -1.692], [-5.077, 5.983, -1.692], [0.0, 4.786, -1.692], [-1.692, 1.197, -1.692], [-1.692, 7.18, 0.0], [-3.384, 3.59, 0.0], [1.692, 2.393, 0.0], [-3.384, 8.376, 0.0], [-1.692, 2.393, 0.0], [0.0, 3.59, 0.0], [-3.384, 4.786, 1.692], [-1.692, 5.983, 1.692], [0.0, 0.0, 1.692], [-5.077, 5.983, 1.692], [0.0, 4.786, 1.692], [1.692, 5.983, 1.692], [-1.692, 7.18, 3.384], [-3.384, 3.59, 3.384], [-5.077, 7.18, 3.384], [-3.384, 8.376, 3.384], [-1.692, 2.393, 3.384], [0.0, 3.59, 3.384], [-3.389, 4.8, 5.056], [-1.697, 5.991, 5.077], [-0.01, -0.004, 5.093], [-5.082, 5.986, 5.096], [0.008, 4.776, 5.094], [-1.687, 1.19, 5.054], [-1.692, 2.398, 6.705], [-3.383, 3.582, 6.709], [-1.718, 7.224, 6.74], [0.017, 3.571, 6.806], [-3.422, 8.394, 6.822], [-5.062, 7.126, 6.843], [-1.723, 6.057, 8.416], [-0.044, 4.89, 8.41], [-1.75, 1.275, 8.414], [-3.268, 4.692, 8.417], [-0.0, 0.022, 8.551], [-5.01, 5.89, 8.575], [-2.56, 3.227, 9.886], [-0.35, 4.156, 10.318], [-3.407, 8.524, 10.394], [1.344, 2.29, 10.901], [-1.394, 6.769, 11.002], [-0.505, 0.823, 11.904], [-2.39, 2.569, 12.578], [-4.98, 4.501, 12.704], [-0.259, 4.737, 12.859], [-3.493, 6.956, 12.924], [0.647, 2.22, 14.126], [2.336, 4.578, 14.247], [-2.715, 4.661, 14.355], [-1.086, 7.026, 14.362], [-1.879, 2.222, 15.628], [-5.292, 4.64, 15.687], [-0.172, 4.59, 15.69], [-3.623, 7.028, 15.766], [2.325, 4.633, 17.141], [-1.043, 7.005, 17.179], [0.618, 2.224, 17.12], [-2.735, 4.608, 17.187], [-3.608, 7.014, 18.615], [-0.194, 4.61, 18.586], [-5.304, 4.623, 18.557], [-1.891, 2.21, 18.6]]}, "structure_relaxed_in_r2scan": {"lattice_angstrom": [[3.384, 4.786, 0.0], [-6.769, 4.786, 0.0], [-1.187, 1.582, 34.798]], "species": ["Ag", "Ag", "Ag", "Ag", "Ag", "Ag", "Ag", "Ag", "Ag", "Ag", "Ag", "As", "As", "As", "As", "B", "As", "B", "B", "As", "B", "As", "As", "As", "B", "B", "B", "As", "B", "As", "B", "As", "B", "As", "B", "As", "B", "As", "B", "As", "B", "As", "B", "As", "B", "As", "B", "As", "B", "As", "B", "As", "B", "As", "B", "As", "B", "As", "B", "As", "B", "As", "B", "As", "B", "As", "B", "As", "B", "As", "B", "As", "B", "As", "As", "B", "As", "B", "As", "B", "B", "As", "As", "As", "As", "Ag", "Ag", "As", "Ag", "Ag", "Ag", "Ag", "Ag", "Ag", "Ag", "Ag", "Ag", "Ag", "Ag", "Ag", "Ag", "Ag", "Ag", "Ag", "Ag", "Ag", "Ag", "Ag"], "cartesian_positions_angstrom": [[-1.579, 3.029, -14.743], [0.133, 5.447, -14.773], [-4.995, 5.466, -14.737], [-3.296, 7.855, -14.724], [-4.131, 3.079, -13.428], [-2.454, 5.482, -13.376], [0.93, 3.068, -13.339], [-0.692, 0.594, -13.198], [0.102, 5.481, -11.984], [-1.627, 2.986, -11.919], [-4.907, 5.732, -11.836], [-1.652, 7.073, -10.548], [-3.433, 4.082, -10.395], [-3.615, 8.592, -10.389], [0.111, 3.673, -10.134], [1.672, 2.431, -10.057], [-1.691, 1.268, -8.524], [3.332, 4.794, -8.48], [-3.399, 4.822, -8.443], [-5.105, 5.987, -8.429], [0.023, 4.787, -8.39], [-1.675, 5.945, -8.357], [-3.403, 8.38, -6.793], [-3.38, 3.585, -6.776], [-1.694, 2.384, -6.762], [-1.698, 7.208, -6.745], [1.674, 2.398, -6.738], [-0.008, 3.576, -6.727], [-3.389, 4.787, -5.081], [-1.694, 5.985, -5.068], [-0.007, -0.003, -5.084], [-5.08, 5.979, -5.067], [-0.004, 4.792, -5.061], [-1.695, 1.196, -5.075], [-1.692, 7.18, -3.384], [-3.384, 3.59, -3.384], [-5.077, 7.18, -3.384], [-3.384, 8.376, -3.384], [-1.692, 2.393, -3.384], [0.0, 3.59, -3.384], [-3.384, 4.786, -1.692], [-1.692, 5.983, -1.692], [-6.769, 4.786, -1.692], [-5.077, 5.983, -1.692], [0.0, 4.786, -1.692], [-1.692, 1.197, -1.692], [-1.692, 7.18, 0.0], [-3.384, 3.59, 0.0], [1.692, 2.393, 0.0], [-3.384, 8.376, 0.0], [-1.692, 2.393, 0.0], [0.0, 3.59, 0.0], [-3.384, 4.786, 1.692], [-1.692, 5.983, 1.692], [0.0, 0.0, 1.692], [-5.077, 5.983, 1.692], [0.0, 4.786, 1.692], [1.692, 5.983, 1.692], [-1.692, 7.18, 3.384], [-3.384, 3.59, 3.384], [-5.077, 7.18, 3.384], [-3.384, 8.376, 3.384], [-1.692, 2.393, 3.384], [0.0, 3.59, 3.384], [-3.382, 4.797, 5.054], [-1.688, 5.985, 5.079], [-0.001, -0.009, 5.087], [-5.073, 5.979, 5.092], [0.016, 4.774, 5.09], [-1.678, 1.186, 5.051], [-1.677, 2.399, 6.698], [-3.361, 3.584, 6.702], [-1.694, 7.23, 6.743], [0.037, 3.559, 6.794], [-3.408, 8.381, 6.807], [-5.046, 7.116, 6.834], [-1.694, 6.016, 8.403], [-0.011, 4.871, 8.388], [-1.738, 1.266, 8.399], [-3.253, 4.68, 8.43], [0.011, 0.014, 8.525], [-5.003, 5.873, 8.566], [-2.56, 3.228, 9.883], [-0.312, 4.152, 10.315], [-3.462, 8.568, 10.378], [1.375, 2.273, 10.883], [-1.462, 6.829, 10.914], [-0.48, 0.877, 11.853], [-2.48, 2.58, 12.569], [-4.972, 4.504, 12.717], [-0.391, 4.766, 12.845], [-3.479, 6.981, 12.939], [0.639, 2.249, 14.108], [2.309, 4.616, 14.226], [-2.749, 4.666, 14.403], [-1.1, 7.035, 14.402], [-1.887, 2.236, 15.603], [-5.325, 4.663, 15.682], [-0.192, 4.608, 15.67], [-3.643, 7.048, 15.768], [2.301, 4.652, 17.128], [-1.056, 7.024, 17.191], [0.593, 2.249, 17.109], [-2.758, 4.63, 17.212], [-3.623, 7.035, 18.616], [-0.219, 4.631, 18.591], [-5.327, 4.649, 18.568], [-1.909, 2.229, 18.616]]}}, {"contact_face": "(100)", "contact_strains_percent": [1.0, -4.8], "area_angstrom2": 48.6, "formula": "Ag43As33B31", "electron_barrier_eV": 1.33, "hole_barrier_eV": 0.43, "interface_energy_J_per_m2": 1.49, "depth_of_the_deepest_atom_whose_bonding_differs_from_the_bulks_angstrom": 3.5, "k_mesh": [4, 4, 1], "largest_force_eV_per_angstrom": 0.05, "relaxation_settled": true, "thickest_mixed_layer_angstrom": 0.0, "contact_atoms": 43, "contact_atoms_over_3.6_angstrom_from_the_semiconductors": 30, "structure_from_the_learned_potential": {"lattice_angstrom": [[3.384, 4.786, 0.0], [-6.769, 4.786, 0.0], [-4.031, 0.791, 34.356]], "species": ["Ag", "Ag", "Ag", "Ag", "Ag", "Ag", "Ag", "Ag", "Ag", "Ag", "Ag", "Ag", "As", "As", "As", "B", "B", "B", "As", "As", "As", "B", "B", "B", "B", "As", "B", "As", "B", "As", "B", "As", "B", "As", "B", "As", "B", "As", "B", "As", "B", "As", "B", "As", "B", "As", "B", "As", "B", "As", "B", "As", "B", "As", "B", "As", "B", "As", "B", "As", "B", "As", "B", "As", "B", "As", "B", "As", "As", "B", "B", "As", "As", "B", "As", "As", "Ag", "Ag", "Ag", "Ag", "Ag", "Ag", "Ag", "Ag", "Ag", "Ag", "Ag", "Ag", "Ag", "Ag", "Ag", "Ag", "Ag", "Ag", "Ag", "Ag", "Ag", "Ag", "Ag", "Ag", "Ag", "Ag", "Ag", "Ag", "Ag", "Ag", "Ag"], "cartesian_positions_angstrom": [[0.82, 3.734, -12.996], [-3.152, 2.936, -12.861], [-5.31, 4.674, -12.802], [-3.584, 7.081, -12.807], [-1.459, 5.296, -12.821], [-0.904, 1.339, -12.787], [1.107, 2.169, -10.769], [-3.404, 5.089, -10.702], [-1.442, 7.423, -10.642], [0.29, 5.036, -10.627], [-3.711, 9.032, -10.582], [-1.647, 2.951, -10.43], [-1.687, 6.033, -8.461], [-5.099, 5.976, -8.455], [-1.66, 1.236, -8.446], [-0.005, 0.048, -8.372], [-3.377, 4.898, -8.353], [0.007, 4.928, -8.3], [-3.379, 3.59, -6.806], [0.009, 3.584, -6.796], [-3.391, 8.366, -6.793], [1.696, 2.406, -6.757], [-1.692, 7.215, -6.742], [-1.689, 2.428, -6.731], [-3.382, 4.792, -5.081], [-1.688, 5.99, -5.079], [-0.001, -0.001, -5.078], [-5.078, 5.984, -5.08], [0.004, 4.79, -5.076], [-1.69, 1.202, -5.073], [-1.692, 7.18, -3.384], [-3.384, 3.59, -3.384], [-5.077, 7.18, -3.384], [-3.384, 8.376, -3.384], [-1.692, 2.393, -3.384], [0.0, 3.59, -3.384], [-3.384, 4.786, -1.692], [-1.692, 5.983, -1.692], [-6.769, 4.786, -1.692], [-5.077, 5.983, -1.692], [0.0, 4.786, -1.692], [-1.692, 1.197, -1.692], [-1.692, 7.18, 0.0], [-3.384, 3.59, 0.0], [1.692, 2.393, 0.0], [-3.384, 8.376, 0.0], [-1.692, 2.393, 0.0], [0.0, 3.59, 0.0], [-3.384, 4.786, 1.692], [-1.692, 5.983, 1.692], [0.0, 0.0, 1.692], [-5.077, 5.983, 1.692], [0.0, 4.786, 1.692], [1.692, 5.983, 1.692], [-1.692, 7.18, 3.384], [-3.384, 3.59, 3.384], [-5.077, 7.18, 3.384], [-3.384, 8.376, 3.384], [-1.692, 2.393, 3.384], [0.0, 3.59, 3.384], [-3.401, 4.803, 5.072], [-1.708, 5.985, 5.052], [0.018, -0.051, 5.137], [-5.099, 6.001, 5.124], [-0.008, 4.818, 5.01], [-1.67, 1.171, 5.074], [-1.702, 2.455, 6.676], [-0.063, 3.661, 6.677], [-3.376, 3.61, 6.744], [-1.555, 7.076, 6.795], [1.654, 2.448, 6.85], [-3.353, 8.305, 6.935], [-0.77, 5.548, 8.228], [-0.146, 0.108, 8.456], [-1.738, 1.49, 8.526], [-5.384, 6.217, 8.654], [-3.229, 4.755, 9.002], [2.299, 4.686, 10.612], [0.287, 2.688, 10.652], [-2.664, 2.58, 10.87], [-1.179, 5.122, 10.898], [-3.659, 6.708, 10.924], [-5.167, 4.081, 10.931], [-3.187, 4.621, 12.934], [0.802, 5.327, 12.965], [-5.544, 6.109, 13.046], [-1.431, 6.979, 13.005], [-0.947, 3.019, 13.092], [-3.759, 8.475, 13.113], [-5.164, 4.154, 15.154], [-2.901, 2.597, 15.138], [-0.683, 0.956, 15.158], [-3.483, 6.515, 15.146], [-1.2, 4.996, 15.146], [1.028, 3.351, 15.167], [-1.502, 6.953, 17.252], [0.768, 5.378, 17.272], [-3.774, 8.529, 17.262], [-3.191, 4.56, 17.28], [-0.927, 2.983, 17.268], [-5.465, 6.136, 17.27], [-1.188, 4.998, 19.379], [1.039, 3.378, 19.392], [-3.503, 6.538, 19.381], [-2.895, 2.564, 19.378], [-0.644, 0.989, 19.399], [-5.208, 4.11, 19.366]]}, "structure_relaxed_in_r2scan": {"lattice_angstrom": [[3.384, 4.786, 0.0], [-6.769, 4.786, 0.0], [-4.011, 0.826, 34.315]], "species": ["Ag", "Ag", "Ag", "Ag", "Ag", "Ag", "Ag", "Ag", "Ag", "Ag", "Ag", "Ag", "As", "As", "As", "B", "B", "B", "As", "As", "As", "B", "B", "B", "B", "As", "B", "As", "B", "As", "B", "As", "B", "As", "B", "As", "B", "As", "B", "As", "B", "As", "B", "As", "B", "As", "B", "As", "B", "As", "B", "As", "B", "As", "B", "As", "B", "As", "B", "As", "B", "As", "B", "As", "B", "As", "B", "As", "As", "B", "B", "As", "As", "B", "As", "As", "Ag", "Ag", "Ag", "Ag", "Ag", "Ag", "Ag", "Ag", "Ag", "Ag", "Ag", "Ag", "Ag", "Ag", "Ag", "Ag", "Ag", "Ag", "Ag", "Ag", "Ag", "Ag", "Ag", "Ag", "Ag", "Ag", "Ag", "Ag", "Ag", "Ag", "Ag"], "cartesian_positions_angstrom": [[0.812, 3.704, -12.971], [-3.169, 2.883, -12.832], [-5.317, 4.647, -12.803], [-3.59, 7.051, -12.791], [-1.48, 5.251, -12.805], [-0.907, 1.295, -12.778], [1.114, 2.118, -10.768], [-3.423, 4.991, -10.718], [-1.504, 7.352, -10.658], [0.298, 5.037, -10.64], [-3.714, 9.012, -10.58], [-1.609, 2.915, -10.463], [-1.692, 6.043, -8.434], [-5.089, 5.978, -8.445], [-1.662, 1.23, -8.439], [0.003, 0.056, -8.364], [-3.376, 4.904, -8.346], [0.002, 4.939, -8.284], [-3.381, 3.6, -6.779], [0.007, 3.586, -6.779], [-3.39, 8.368, -6.776], [1.696, 2.415, -6.743], [-1.69, 7.227, -6.72], [-1.695, 2.44, -6.722], [-3.384, 4.799, -5.077], [-1.689, 5.991, -5.075], [-0.004, 0.006, -5.076], [-5.077, 5.984, -5.081], [0.0, 4.798, -5.074], [-1.69, 1.201, -5.077], [-1.692, 7.18, -3.384], [-3.384, 3.59, -3.384], [-5.077, 7.18, -3.384], [-3.384, 8.376, -3.384], [-1.692, 2.393, -3.384], [0.0, 3.59, -3.384], [-3.384, 4.786, -1.692], [-1.692, 5.983, -1.692], [-6.769, 4.786, -1.692], [-5.077, 5.983, -1.692], [0.0, 4.786, -1.692], [-1.692, 1.197, -1.692], [-1.692, 7.18, 0.0], [-3.384, 3.59, 0.0], [1.692, 2.393, 0.0], [-3.384, 8.376, 0.0], [-1.692, 2.393, 0.0], [0.0, 3.59, 0.0], [-3.384, 4.786, 1.692], [-1.692, 5.983, 1.692], [0.0, 0.0, 1.692], [-5.077, 5.983, 1.692], [0.0, 4.786, 1.692], [1.692, 5.983, 1.692], [-1.692, 7.18, 3.384], [-3.384, 3.59, 3.384], [-5.077, 7.18, 3.384], [-3.384, 8.376, 3.384], [-1.692, 2.393, 3.384], [0.0, 3.59, 3.384], [-3.394, 4.804, 5.067], [-1.698, 5.985, 5.047], [0.019, -0.047, 5.133], [-5.092, 6.0, 5.127], [-0.008, 4.814, 5.013], [-1.67, 1.172, 5.074], [-1.693, 2.45, 6.67], [-0.064, 3.66, 6.691], [-3.369, 3.599, 6.734], [-1.552, 7.07, 6.798], [1.667, 2.445, 6.85], [-3.348, 8.309, 6.923], [-0.784, 5.554, 8.238], [-0.133, 0.106, 8.464], [-1.744, 1.496, 8.527], [-5.386, 6.219, 8.67], [-3.212, 4.752, 8.989], [2.272, 4.646, 10.598], [0.27, 2.668, 10.657], [-2.67, 2.575, 10.89], [-1.17, 5.116, 10.908], [-3.664, 6.701, 10.915], [-5.19, 4.103, 10.891], [-3.193, 4.619, 12.916], [0.793, 5.337, 12.965], [-5.55, 6.106, 13.017], [-1.441, 6.995, 12.981], [-0.942, 3.023, 13.091], [-3.772, 8.481, 13.092], [-5.171, 4.153, 15.141], [-2.898, 2.605, 15.12], [-0.682, 0.95, 15.145], [-3.487, 6.513, 15.117], [-1.203, 5.005, 15.131], [1.03, 3.35, 15.155], [-1.497, 6.955, 17.242], [0.768, 5.38, 17.259], [-3.772, 8.522, 17.25], [-3.194, 4.566, 17.26], [-0.924, 2.987, 17.244], [-5.469, 6.135, 17.261], [-1.189, 4.995, 19.358], [1.05, 3.382, 19.383], [-3.504, 6.533, 19.364], [-2.883, 2.577, 19.359], [-0.638, 0.993, 19.381], [-5.21, 4.103, 19.361]]}}], "notes_on_the_results": {"notes": ["in cells 1 and 2 the two interfaces together are rich in the semiconductor's anions, as the search could choose among a face's endings and add atoms; a real contact with fewer to draw on could have another barrier", "at hole barriers under 0.23 eV the Fermi level is inside r²SCAN's own valence band, whose holes may hold the barrier up", "the search could add or remove atoms at the chemical potentials given, as if from a reservoir, and the interface energy includes what that gained; had the two crystals been their only source, with pure elements left over, the same cells would give 1.52 J/m², or less if those elements reacted in turn"]}, "run_times": ["structure search with the learned potential PET-MAD, 2 runs (107 to 108 atoms): 777 to 800 s each on 16 vCPUs (AMD EPYC).", "r²SCAN relaxation in our DFT code, 2 runs (107 to 108 atoms): 115 to 242 s each on 16 vCPUs (Intel Xeon).", "r²SCAN single point in our DFT code (108 atoms): 801 s on 16 vCPUs (Intel Xeon).", "r²SCAN single point in our DFT code (107 atoms): 141 s on 16 vCPUs (AMD EPYC)."]}